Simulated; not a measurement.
{"title": "HCl splitting its H–Cl bond, from starts over YF₃ and O, on fluorinated bixbyite Y₂O₃(111), with 9.3 F per nm²", "sort": "a cation's further halogenation", "process": "chemical etching, by neutral molecules or atoms in a vacuum, with no ions, light or solvent", "equation": "*YF₃ + HCl(g) → *YF₃–Cl + H (on 1 O)", "notation": "A star marks an atom that is bound to the rest of the solid, a dot a dangling bond, and (g) one molecule or atom in the gas. A cation is written with every halogen that touches it, shared ones included, and without its other anions, so that isn't its valence.", "surface": "fluorinated bixbyite Y₂O₃(111), with 9.3 F per nm².", "molecules": ["HCl, hydrogen chloride"], "series": [{"series": "A molecule parts over two of the surface's atoms (the proton's relay: none; the surface: fluorinated bixbyite Y₂O₃(111), with 9.3 F per nm²; the site: 1; the cation's halogens: F₃; the atoms to which its halves are drawn: Y and O)", "what_changes": "the etchant", "here": "HCl"}, {"series": "A molecule parts over two of the surface's atoms (the etchant: HCl; the proton's relay: none; the cation's halogens: F₃; the atoms to which its halves are drawn: a cation and O)", "what_changes": "the surface and its site", "here": "fluorinated bixbyite Y₂O₃(111), with 9.3 F per nm²; site 1, Y and O"}], "method": {"slab": "The slab was cut from the bulk crystal, with 3 trilayers, of which the lowest is held. Some of the top layer's O were each exchanged for two F, at places that were sought with the learned potential PET-MAD and ranked in r²SCAN+rVV10. That layer is a disordered oxyfluoride, with one F in six below the plane of its Y, and one in the next trilayer. Its back is bare and relaxed. For this record DFT relaxed all but the 40 held atoms of the slab's 129 (Y₄₈O₆₃F₁₈), in a periodic cell of 14.97 by 14.97 Å at 120° (1.94 nm²) that is 25 Å high.", "dft": "Plane-wave PAW DFT in our DFT code, with a cutoff of 570 eV (around which the plane waves fade out), the Γ point alone, Gaussian smearing of 0.01 eV and a dipole correction. Each gas is one molecule in a box, at the same cutoff. Structures were converged on r²SCAN+rVV10's own forces, to 0.03 eV/Å unless a doubt says otherwise, by our optimiser, in which a learned potential only chooses the next point. Each energy is then a single point with a search for lower electronic states, magnetic ones included. The values in HSE06-D3(BJ), rev-vdW-DF2, RPBE and ωB97M-V are such single points on r²SCAN+rVV10's structures, and not those methods' own minima or saddles. RPBE has no dispersion term, so can put a state that dispersion binds, as it does a large adsorbed molecule, far too high. VASP 6.6.1 repeated r²SCAN+rVV10's single points, with its own PAW datasets and a cutoff of 600 eV.", "search": "Paths were searched with the potential PET-MAD (PET-MAD-S 1.6, learned from r²SCAN without spin), with D3(BJ) added. From 3 choices of reacting atoms it relaxed 80 poses with the bonds half made, tried to climb from 3 of them to saddles, and drove the bonds from 26 other starts, and found 6 paths, repeats included. One of the lowest paths was then tried in DFT. A lower path, or another reaction altogether, may exist. Any barrier between the gas and the path's start wasn't searched for in DFT. Beside those counts, a second search from 23 new starts, with another learned potential, offered DFT one further path.", "zero_point_terms": "They are harmonic, from the vibrations of 13 atoms at and around the reacting bonds, with all the others held."}, "known_errors": ["This sort of step hasn't been checked against measurements. Where 17 saddles from the same search were set against experiments, mostly for small molecules on silicon and metals, r²SCAN+rVV10's energy from the gas was off by 0.38 eV on average (70% of their mean size), and too low in 16.", "In a random 44 steps with a whole barrier, a harder search from another seed moved that by a mean 0.04 eV (3%), and lowered no highest saddle by over 0.05 eV, but in two it found only a barrier 0.3 or 0.5 eV (5 or 48%) higher. Of eight with a partial or stray path, it lowered one by 1.05 eV (75% of those barriers' mean). Of 11 with no barrier, it gave a saddle in one. ", "Energies are electronic ones, extrapolated to no smearing, with no zero-point, thermal or entropy terms and no spin–orbit coupling. They hold for this slab and coverage, and the slab's size wasn't varied for this case."], "doubts": ["Some of these results are doubtful; see the notes after them."], "reacting_bonds": {"mechanism_searched": "The molecule's Cl goes to Y. Its H is drawn towards O, but may end elsewhere.", "site_and_mechanism": "over two bonded atoms", "bonds_to_form": ["Y103–Cl130"], "bonds_to_break": ["Cl130–H131"], "pairs_that_the_search_drew_together": ["O83–H131"], "bonds_free_to_break_or_stay": ["Y103–O83"]}, "outcome": "No barrier was found along this path. DFT followed it downhill to the reacted state. It starts 0.18 eV below the reactants apart, with the gas's nearest atom 3.3 Å from one of the surface's.", "values": [{"quantity": "barrier from the path's start to its end", "definition": "No saddle was found, in r²SCAN+rVV10. The other methods didn't test that.", "eV": {"r²SCAN+rVV10": 0.0}}, {"quantity": "reaction energy", "definition": "The energy of the path's end less that of the reactants apart. It's negative where the step releases energy. The product is the minimum in which this path ends, and may not be the lowest.", "eV": {"r²SCAN+rVV10": -1.61, "HSE06-D3(BJ)": -1.61, "rev-vdW-DF2": -1.31, "RPBE": -0.83, "ωB97M-V": -1.63, "r²SCAN+rVV10 in VASP": -1.58}, "agreement": "The slab's 4 methods with dispersion agree on the sign, and span 0.32 eV, or 20% of r²SCAN+rVV10's value. RPBE, without dispersion, has the same sign as r²SCAN+rVV10.", "zero_point_term_to_add_eV": {"r²SCAN+rVV10": 0.14}}], "states": {"about": "All of these are r²SCAN+rVV10's, unless a key names another method. An atom's number is its place in the cell, and a bonded neighbour is any atom within about 1.3 times the sum of the covalent radii, which at a saddle can be a mere contact. Energies count from the surface before the step, with any arriving gas far away. Stiff vibrations are the harmonic ones above 1300 cm⁻¹, of the atoms around the reacting bonds alone. A slab's gap and edges are those of the whole thin slab at its k-points, surface states and underside included, so they aren't the material's own. Where a molecule has no bound empty level, its LUMO is a state of its box. The dipole is the whole cell's, and is positive where its positive end is on top.", "in_order": [{"state": "the surface before the step", "is": "a minimum", "lengths_Å": {"Y103–O83": 2.25}, "bonded_neighbours_Å": {"O83": "Y103 2.25, Y98 2.30, Y56 2.33, Y100 2.37", "Y103": "O85 2.18, O88 2.20, O83 2.25, F123 2.30, F115 2.30, F118 2.41"}, "bader_charges_e": {"O83": -1.46, "Y103": 2.29}, "gap_eV": {"r²SCAN+rVV10": 3.58, "HSE06-D3(BJ)": 4.45}, "band_edges_from_the_vacuum_eV": {"r²SCAN+rVV10": {"highest_filled": -5.61, "lowest_empty": -2.03}, "HSE06-D3(BJ)": {"highest_filled": -6.28, "lowest_empty": -1.83}}, "dipole_e_Å": 0.11}, {"state": "the arriving gas", "is": "a molecule of HCl", "lengths_Å": {"Cl130–H131": 1.28}, "stiff_vibrations_per_cm": [2973], "bonded_neighbours_Å": {"Cl130": "H131 1.28", "H131": "Cl130 1.28"}, "bader_charges_e": {"Cl130": -0.29, "H131": 0.29}, "homo_lumo_gap_eV": {"r²SCAN+rVV10": 7.77, "HSE06-D3(BJ)": 8.29}}, {"state": "the path's start", "is": "no minimum, but the point from which DFT's free relaxation began, as the potential's search placed it", "energy_eV": -0.18, "lengths_Å": {"Y103–Cl130": 4.31, "Cl130–H131": 1.28, "O83–H131": 4.58, "Y103–O83": 2.26}}, {"state": "the path's end", "is": "a minimum", "energy_eV": -1.61, "lengths_Å": {"Y103–Cl130": 2.56, "Cl130–H131": 3.6, "O83–H131": 3.38, "Y103–O83": 2.43}, "stiff_vibrations_per_cm": [3786], "bonded_neighbours_Å": {"O83": "Y98 2.25, Y100 2.30, Y56 2.36, Y103 2.43", "Y103": "O85 2.24, O88 2.29, O83 2.43, F123 2.34, F115 2.37, F118 2.50, Cl130 2.56", "Cl130": "Y103 2.56", "H131": "O119 0.96"}, "bader_charges_e": {"O83": -1.46, "Y103": 2.27, "Cl130": -0.77, "H131": 0.58, "sum over the atoms from the gas": -0.19}, "gap_eV": {"r²SCAN+rVV10": 3.57, "HSE06-D3(BJ)": 4.44}, "dipole_e_Å": -0.46, "other_bonds_since_the_reactants": "O119–H131 formed"}]}, "structures": {"about": "Positions in Å of the reacting groups and the atoms that hold them, with the vacuum along +z. The minima and saddles are r²SCAN+rVV10's. The slab is periodic in its plane, so two bonded atoms may be printed a cell apart.", "the path's start": "Y56 13.18 1.35 9.86; O83 12.91 1.00 12.15; O85 11.25 -1.94 12.30; O88 9.45 0.95 12.37; Y98 13.25 3.15 12.90; Y100 14.97 0.12 12.93; Y103 11.23 0.01 13.28; F115 11.28 2.14 14.14; F118 13.25 -1.09 14.02; O119 14.87 2.04 13.94; F123 9.49 -1.15 14.23; Cl130 12.48 0.59 17.37; H131 13.35 1.26 16.70", "the path's end": "Y56 13.18 1.35 9.86; O83 13.03 1.03 12.20; O85 11.25 -1.94 12.35; O88 9.44 0.97 12.42; Y98 13.16 3.18 12.84; Y100 14.98 0.01 12.84; Y103 11.23 0.01 13.48; F115 11.30 2.32 13.96; F118 13.39 -1.18 13.91; O119 14.90 2.02 14.16; F123 9.32 -1.17 14.12; Cl130 11.63 0.08 16.01; H131 14.61 1.86 15.07"}, "notes_on_the_results": {"doubts": ["The ending has many forms. This is the lowest that a search found in this cell, and an adsorbate may bring about a lower one. The slab's highest filled level lies in its lower half, about 0.6 eV inside the upper half's gap. The slab's lowest empty level lies in its lower half, about 0.6 eV inside the upper half's gap."]}, "run_times": ["search for the step's paths with the learned potential PET-MAD and D3(BJ) (131 atoms): 3,417 s on 16 vCPUs (Intel Xeon).", "starts for a second search with the learned potential PET-MAD and D3(BJ) (131 atoms): 375 s on 8 vCPUs (AMD EPYC).", "searches for saddles and their ends with a learned potential, and not DFT (131 atoms): 14 s on one shared H100.", "single points on a second search's paths with the learned potential PET-MAD and D3(BJ) (131 atoms): 58 s on 4 vCPUs (AMD EPYC).", "r²SCAN+rVV10 relaxation in our DFT code, with the learned potential PET-MAD choosing the steps, 4 runs (129 to 131 atoms): 75 to 364 s each on 16 vCPUs (AMD EPYC, Intel Xeon).", "r²SCAN+rVV10 single point in our DFT code, with a search for lower electronic states, 6 runs (129 to 131 atoms): 162 to 535 s each on 16 vCPUs (AMD EPYC, Intel Xeon).", "r²SCAN+rVV10 relaxation of a molecule in our DFT code, with the learned potential PET-MAD choosing the steps (2 atoms): 14 s on 8 vCPUs (AMD EPYC).", "r²SCAN+rVV10 single point of a molecule in our DFT code, with a search for lower electronic states (2 atoms): 14 s on 8 vCPUs (AMD EPYC).", "r²SCAN+rVV10 search for saddles and their ends in our DFT code, with the learned potential PET-MAD choosing the steps (131 atoms): 500 s on 16 vCPUs (Intel Xeon).", "search for the lowest product with the learned potential PET-MAD and D3(BJ) (131 atoms): 678 s on 16 vCPUs (AMD EPYC).", "rev-vdW-DF2 single point in our DFT code, with a search for lower electronic states, 3 runs (129 to 131 atoms): 86 to 111 s each on 16 vCPUs (AMD EPYC, Intel Xeon).", "RPBE single point in our DFT code, with a search for lower electronic states, 3 runs (129 to 131 atoms): 95 to 179 s each on 16 vCPUs (AMD EPYC, Intel Xeon).", "HSE06-D3(BJ) single point in our DFT code, with a search for lower electronic states, 3 runs (129 to 131 atoms): 485 to 1,458 s each on 16 vCPUs (AMD EPYC, Intel Xeon).", "a run of our DFT code that needed more memory (131 atoms): 1,900 s on 16 vCPUs (AMD EPYC).", "ωB97M-V single point in our DFT code, with a search for lower electronic states (131 atoms): 2,036 s on 32 vCPUs (Intel Xeon).", "rev-vdW-DF2 single point of a molecule in our DFT code, with a search for lower electronic states (2 atoms): 11 s on 8 vCPUs (AMD EPYC).", "RPBE single point of a molecule in our DFT code, with a search for lower electronic states (2 atoms): 6 s on 8 vCPUs (AMD EPYC).", "HSE06-D3(BJ) single point of a molecule in our DFT code, with a search for lower electronic states (2 atoms): 11 s on 8 vCPUs (AMD EPYC).", "ωB97M-V single point of a molecule in our DFT code, with a search for lower electronic states (2 atoms): 27 s on 8 vCPUs (AMD EPYC).", "ωB97M-V single point in our DFT code, with a search for lower electronic states, 2 runs (129 to 131 atoms): 1,555 to 2,711 s each on 16 vCPUs (AMD EPYC, AMD EPYC 9R45).", "r²SCAN+rVV10 force constants by finite differences in our DFT code, 2 runs (129 to 131 atoms): 1,591 to 2,032 s each on 16 vCPUs (AMD EPYC 9755).", "r²SCAN+rVV10 force constants by finite differences in our DFT code (2 atoms): 23 s on 8 vCPUs (AMD EPYC)."]}